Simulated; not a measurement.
{"formula": "Hf2Ti3As2", "space_group": "C2/m", "property": "Bader charges", "method": {"name": "r²SCAN, with Bader's analysis of the density", "program": "our DFT code", "known_error": "In our tests on over 100 crystals, our DFT code's and VASP's mean charges of an element differed by 0.01 e in the median, and by about 0.3 e at most, in perchlorates, where our DFT code's match a calculation with all the electrons."}, "notes": ["Sites are numbered by element in the order of the structure's list, and are given only where an element's atoms differ by 0.05 e or more.", "A Bader charge is not an oxidation state: in a salt it's usually smaller, and in an alloy it also counts how the atoms share the space.", "Our own script averages the atoms' charges, and gives any maximum of the density on a bond between two like atoms of a non-metal or metalloid to those atoms.", "Electrons between the atoms, as in an electride, count as an atom's unless the density has a maximum there.", "The values leave out spin–orbit coupling.", "The remaining notes are on the crystal's structure and ground state.", "r²SCAN can give a metal moments that are too large, or that the real one lacks, and can choose the wrong order."], "structure": {"cell": {"a": 10.097, "b": 3.632, "c": 7.22, "beta": 111.03}, "sites": [["Hf", "4i", 0.3655, 0, 0.2049], ["Ti", "2a", 0, 0, 0], ["Ti", "4i", 0.1239, 0, 0.4484], ["As", "4i", 0.3382, 0, 0.7863]], "relaxed_in": "r²SCAN", "starting_structure": "a calculated one from the Alexandria database"}, "values": {"mean_charges_e": {"Hf": 0.9, "Ti": 0.72, "As": -1.98}, "charges_of_unlike_sites_e": {"Ti1": 0.79, "Ti2": 0.68}, "mean_basin_volumes_Å3": {"Hf": 18.2, "Ti": 13.7, "As": 23.1}}, "ground_state": {"method": "r²SCAN", "program": "our DFT code", "energy_above_hull_meV_per_atom": 74, "magnetic_order": "antiferromagnetic"}, "run_times": {"this_property": ["Our DFT code, r²SCAN single point with Bader charges (14 atoms, 400 k-points, spin-polarised): 1.9 min on 16 vCPUs (AMD EPYC)."]}}